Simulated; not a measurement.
{"formula": "Ta", "space_group": "P-42_1m", "property": "Bader charges", "method": {"name": "r²SCAN, with Bader's analysis of the density", "program": "our DFT code", "known_error": "In our tests on over 100 crystals, our DFT code's and VASP's mean charges of an element differed by 0.01 e in the median, and by about 0.3 e at most, in perchlorates, where our DFT code's match a calculation with all the electrons."}, "notes": ["Sites are numbered by element in the order of the structure's list, and are given only where an element's atoms differ by 0.05 e or more.", "A Bader charge is not an oxidation state: in a salt it's usually smaller, and in an alloy it also counts how the atoms share the space.", "Our own script averages the atoms' charges, and gives any maximum of the density on a bond between two like atoms of a non-metal or metalloid to those atoms.", "Electrons between the atoms, as in an electride, count as an atom's unless the density has a maximum there.", "The values leave out spin–orbit coupling."], "values": {"mean_charges_e": {"Ta": 0.0}, "charges_of_unlike_sites_e": {"Ta1": -0.34, "Ta2": 0.37, "Ta3": 0.14, "Ta4": 0.11, "Ta5": 0.06, "Ta6": -0.28}, "mean_basin_volumes_Å3": {"Ta": 18.4}}, "structure": {"cell": {"a": 10.212, "c": 5.303}, "sites": [["Ta", "2c", 0, 0.5, 0.2526], ["Ta", "4e", 0.1051, 0.6051, 0.7532], ["Ta", "4e", 0.3187, 0.8187, 0.0003], ["Ta", "4e", 0.3188, 0.8188, 0.4987], ["Ta", "8f", 0.0345, 0.8717, 0.7524], ["Ta", "8f", 0.0674, 0.7607, 0.2523]], "relaxed_in": "r²SCAN", "starting_structure": "a measured one from the Crystallography Open Database"}, "ground_state": {"method": "r²SCAN", "program": "our DFT code", "energy_above_hull_meV_per_atom": 0, "magnetic_order": "none"}, "notes_on_the_results": {"notes": ["The remaining notes are on the crystal's structure and ground state.", "The crystal's structure is within 0.1 Å of space group P4_2/mnm."]}, "run_times": {"this_property": ["Our DFT code, r²SCAN single point with Bader charges (30 atoms, 160 k-points): 64 s on 16 vCPUs (AMD EPYC)."]}}